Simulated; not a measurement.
{"formula": "InNbO4", "space_group": "C2/m", "property": "point defect", "of": {"defect": "Dy on In's site"}, "method": {"name": "r²SCAN supercell at one k-point, searched from several starting structures in PBEsol, corrected for its size, and set against HSE06's band edges, with the 4f electrons of Dy held in the core, as many as Dy³⁺ has", "program": "VASP 6.6.1, with our DFT code for the band edges and the permittivity, and pydefect 0.10.1 for the correction", "known_error": "This sort of defect wasn't checked systematically, but donors' levels deeper than 0.1 eV were 0.4 eV from measured ones on average, and anion vacancies' 0.6 eV; any level at which the 4f shell of Dy gains or loses an electron is missing, and so is any charge that needs one; formation energies were 0.5 eV off for Schottky and Frenkel pairs, nearly all in halides, and a like calculation of neutral oxygen vacancies was 0.8 eV off."}, "notes": ["Charges from +2 to −2 were calculated, in a supercell of 72 atoms whose images lie 9.9 Å apart. There, at one mean-value k-point, away from Γ, VASP relaxed 17 defect structures with PBEsol, and then, with r²SCAN, the best at each charge that the defect held. A relaxation stops, often at its first step in the second functional, once it is predicted to gain under 4 meV more in the first or 8 meV in the second, and that gain is counted. One that runs out of steps may have up to 50 meV left. The size correction (after Kumagai and Oba) uses a static permittivity of 11 to 32 by axis.", "The 4f electrons of Dy are held in the core, so any band edge, level or trapping that they would bring is left out.", "O₂ is taken as no richer than at 1000 K and 1 bar, and all else is at 0 K.", "An electron that might trap itself beside it wasn't sought. This Dy has no valence electron left to give once the defect's charge is 0, so at +2 the further holes are on the host's atoms. Only the nearest neighbours are listed, so longer bonds may be left out. In such a compound of Nb, HSE06's gap may be too wide as well as too narrow, and the levels' depths err with it. The edges' error also passes into the formation energies of charged states, and of those with a shallow or localised carrier.", "The remaining notes are on the crystal's structure and ground state.", "In a wide-gap oxide of Ti, V, Nb, Ta, Mo or W, the gap in r²SCAN is typically 0 to 15% below the measured edge of absorption, by our tests."], "caution": "Some of these results are doubtful; see the notes after them.", "structure": {"cell": {"a": 13.252, "b": 3.89, "c": 6.967, "beta": 107.35}, "sites": [["In", "4i", 0.1942, 0, 0.2986], ["Nb", "4i", 0.0985, 0, 0.7177], ["O", "4i", 0.0502, 0, 0.3695], ["O", "4i", 0.1312, 0, 0.9877], ["O", "4i", 0.2468, 0, 0.6472], ["O", "4i", 0.3731, 0, 0.3051]], "relaxed_in": "r²SCAN", "starting_structure": "a calculated one from the Open Quantum Materials Database"}, "values": {"host_band_gap_eV": 5.05, "stable_charges": [0], "further_charges_may_be_stable": true, "transition_levels": [], "formation_energy_with_fermi_level_at_valence_band_top_eV": {"0": 0.96}, "formation_energy_with_fermi_level_in_mid_gap_eV": 0.96, "growth_for_these_energies": {"favours_the_defect": "most", "chemical_potentials_from_elements_at_0_K_eV": {"Dy": -6.13, "In": 0.0}, "in_equilibrium_with": ["solid DyNbO₄ from the Materials Project"]}}, "ground_state": {"method": "r²SCAN", "program": "our DFT code", "energy_above_hull_meV_per_atom": 45, "magnetic_order": "none"}, "notes_on_the_results": {"notes": ["Aligned by the mean electrostatic potential, HSE06's valence-band top lies 0.71 eV below r²SCAN's, and its conduction-band bottom 0.40 eV above r²SCAN's, whose gap is 3.94 eV with the supercell's settings. Unless it is said below, a deep level stays put while those edges move, so its depth changes by that edge's shift.", "At a charge of 0, it has 6 O at 2.13 to 2.42 Å, where In had 6 O at 2.08 to 2.36 Å. At a charge of +2, it has 6 O at 2.14 to 2.42 Å, where In had 6 O at 2.08 to 2.36 Å, and one O atom has moved 1.0 Å off its site, and two O have formed a bond of 1.50 Å.", "The following capture's numbers are only for information, and aren't settled, since the energy of one of its two charges isn't. At a charge of +1 the defect can capture an electron from the conduction-band bottom, which frees 4.36 eV. The atoms then move, by 2.2 amu^½ Å in mass-weighted distance, and give 1.09 eV to phonons, so the emission peaks at 3.26 eV. Of that relaxation, 0.33 eV is the correction for the cell's size, mostly for the ions' polarisation beyond it. The motion and its forces are only those within the cell. By the forces that set off that motion, the phonons' mean energy is 56 meV, and so the Huang–Rhys factor is 19. That makes the band 0.58 eV wide at half its height in the cold, and 0.65 eV at 300 K. The two states' parabolas cross 2.4 eV up, which is the classical barrier to capture without light. Any error in HSE06's gap passes into these energies. This capture is at the level (+1/0), 0.70 eV above the valence-band top and 4.36 eV below the conduction-band bottom. That isn't among the levels above, since the state at a charge of +1 misses being stable by 0.03 eV where it comes nearest. In that state the hole traps itself. 64% of its orbital is on one O, with 25% in all on two more O nearby. The first O's 2 bonds to Nb, of 1.99 Å, lengthen by 0.09 Å, and its bond to In, of 2.36 Å, lengthens by 0.05 Å.", "At a charge of +2, but for the move of the valence-band top to HSE06's, holes are bound hardly more deeply than in the perfect crystal, if at all, and may lie on the host. So that charge isn't counted. Whether a charge more positive than 0 is stable isn't known, since that turns on an energy that this method can't give.", "These numbers aren't settled, and are only for information. With the Fermi level at the valence-band top, the formation energy came out at −0.49 eV at a charge of +2 and 0.27 eV at +1. Counted from the valence-band top, the runs put the level (+2/0) at 0.73 eV.", "The remaining notes are on the crystal's structure and ground state.", "The crystal lies 45 meV per atom above another structure of this formula, a measured one (COD 1524100) in space group P2/c."]}, "run_times": {"this_property": ["Our DFT code, r²SCAN single point (12 atoms, 72 k-points): 7 s on 4 vCPUs (Intel Xeon).", "Our DFT code, HSE06 single point with band energies (12 atoms, 36 k-points, bands at 5 k-points): 40 s on 16 vCPUs (Intel Xeon).", "Our DFT code, r²SCAN single point with band energies (12 atoms, 135 k-points, bands at 4 k-points): 13 s on 4 vCPUs (Intel Xeon).", "Our DFT code, r²SCAN DFPT Γ-point phonons, permittivity and Born charges with their ground state (12 atoms, 72 k-points, further k-points of its own for the field's response): 22 s on 16 vCPUs (AMD EPYC).", "pydefect, finite-size charge corrections, 20 runs: 2 to 4 s each on 4 vCPUs, summing to 50 s.", "Its runs, timed or not, include those on the perfect crystal, and any on an element, but not those behind its hull of competing phases."]}}